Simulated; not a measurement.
{"formula": "Rh2FeSn", "space_group": "I4/mmm", "property": "relaxed structure and ground state", "method": {"name": "PBE", "program": "VASP 6.6.1", "in_general": "The crystal is relaxed with density functional theory in VASP, a plane-wave PAW code, using PBE, a GGA functional, with spin. DFT starts from a learned potential's guess (PET-MAD or PET-OMat) where that lies near the starting structure, and from the starting structure too where the guess goes far. A few collinear magnetic orders are tried wherever a moment survives, and the relaxation keeps the starting symmetry unless such an order lowers it. All this is at 0 K, for perfectly ordered crystals, without zero-point energy, spin–orbit coupling, a Hubbard U or long-range dispersion forces. VASP gives the energies, forces and stresses, and our own optimiser moves the atoms and the cell, with the stress corrected for the finite cutoff."}, "structure": {"cell": {"a": 4.148, "c": 7.087}, "sites": [["Rh", "4d", 0, 0.5, 0.25], ["Fe", "2a", 0, 0, 0], ["Sn", "2b", 0, 0, 0.5]], "relaxed_in": "PBE", "starting_structure": "a calculated one from the Materials Project", "before_relaxation": {"space_group": "I4/mmm", "cell": {"a": 4.131, "c": 7.022}, "sites": [["Rh", "4d", 0, 0.5, 0.25], ["Fe", "2a", 0, 0, 0], ["Sn", "2b", 0, 0, 0.5]]}}, "values": {"volume_Å3_per_atom": 15.24, "density_g_per_cm3": 10.36, "formation_energy_eV_per_atom": -0.281, "band_gap_eV": 0.0, "magnetic_order": "ferromagnetic", "net_spin_moment_μB_per_formula_unit": 3.92, "largest_atomic_spin_moment_μB": 3.16}, "notes_on_the_results": {"notes": ["Relaxed Rh₂FeSn: space group I4/mmm, 4 atoms in the primitive cell, 15.24 Å³ per atom, 10.36 g/cm³", "Neighbours: Rh has 4 Fe at 2.73 Å, 4 Sn at 2.73 Å and 4 Rh at 2.93 Å [cuboctahedron]. Fe has 8 Rh at 2.73 Å and 4 Sn at 2.93 Å [cuboctahedron]. Sn has 8 Rh at 2.73 Å and 4 Fe at 2.93 Å [cuboctahedron].", "Formation energy: −0.281 eV per atom, from fcc Rh (space group Fm-3m), ferromagnetic bcc Fe (space group Im-3m) and grey Sn (space group Fd-3m).", "Magnetism: ferromagnetic, with a net moment of 3.92 μB per formula unit (μ₀M = 0.750 T). The moments within atomic spheres, whose radii are about 0.4 of each atom's shortest bond and so grow with it, are Rh 0.40, Fe 3.16 μB.", "This is the lowest state found from ten collinear starts. On the structure relaxed from parallel spins, rougher runs with fewer k-points give the states these energies in meV per Fe, by the share of Fe–Fe pairs that are opposed: parallel, 0; none at 4.15 Å, half at 4.60 Å and all at 7.07 Å, +49; half at 4.15 Å, 1/4 at 4.60 Å and none at 7.07 Å, +51; all at 4.15 Å, half at 4.60 Å and all at 7.07 Å, +59. With each relaxed and with the full k-points, the best other state of short period (all at 4.15 Å, half at 4.60 Å and none at 7.07 Å) lies 84 meV per Fe higher. An order that turns over less often, as with two layers up and two down, or unevenly, as with one spin in four, lies closer to parallel spins, at +49 meV per Fe in the rougher runs, but isn't counted as the best other state. At least one more order whose period is longer than the shortest in its direction lies closer too, and isn't counted either. The list leaves out further states, from +71 up.", "Band gap (PBE): none, so it is a metal. The density of states at the Fermi level, averaged over about 0.1 eV, is 0.58 per eV per atom. Its spin polarisation is 49%, in favour of the minority spin."]}, "run_times": {"this_calculation": ["VASP, PBE single point, 11 runs: from 22 s (4 atoms, 75 k-points, spin-polarised, light settings) to 16 min (8 atoms, 392 k-points, spin-polarised) on 16 vCPUs, summing to 47 min.", "VASP, PBE single point, 4 runs (16 atoms, spin-polarised, light settings): from 3.2 min (108 k-points) to 6.9 min (128 k-points) on 32 vCPUs, summing to 21 min.", "The learned potential PET-OMat, finite-difference Hessian to precondition DFT's relaxation, 3 runs: from 9 s (8 atoms) to 11 s (4 atoms) on 4 vCPUs (AMD EPYC), summing to 30 s.", "VASP, PBE relaxation, 4 runs (spin-polarised): from 3.0 min to 8.9 min (both of those: 8 atoms, 150 k-points, 2 steps) on 16 vCPUs, summing to 24 min.", "VASP, PBE single point with band energies (4 atoms, 2,025 k-points, bands at 199 k-points, spin-polarised): 3.2 min on 16 vCPUs (AMD EPYC).", "Together these used 31 vCPU-hours."]}}